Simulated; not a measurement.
{"formula": "SrPd4Ga2", "space_group": "P4_2/mnm", "property": "Bader charges", "method": {"name": "r²SCAN, with Bader's analysis of the density", "program": "our DFT code", "known_error": "In our tests on over 100 crystals, our DFT code's and VASP's mean charges of an element differed by 0.01 e in the median, and by about 0.3 e at most, in perchlorates, where our DFT code's match a calculation with all the electrons."}, "notes": ["A Bader charge is not an oxidation state: in a salt it's usually smaller, and in an alloy it also counts how the atoms share the space.", "Our own script averages the atoms' charges, and gives any maximum of the density on a bond between two like atoms of a non-metal or metalloid to those atoms.", "Electrons between the atoms, as in an electride, count as an atom's unless the density has a maximum there."], "structure": {"cell": {"a": 7.915, "c": 3.971}, "sites": [["Sr", "2a", 0, 0, 0], ["Pd", "8i", 0.1637, 0.5814, 0], ["Ga", "4f", 0.2739, 0.2739, 0]], "relaxed_in": "r²SCAN", "starting_structure": "a calculated one from the Alexandria database"}, "values": {"mean_charges_e": {"Sr": 1.38, "Pd": -0.51, "Ga": 0.32}, "mean_basin_volumes_Å3": {"Sr": 17.6, "Pd": 19.2, "Ga": 14.9}}, "ground_state": {"method": "r²SCAN", "program": "our DFT code", "energy_above_hull_meV_per_atom": 53, "magnetic_order": "none"}, "run_times": {"this_property": ["Our DFT code, r²SCAN single point with Bader charges (14 atoms, 350 k-points): 81 s on 4 vCPUs (Intel Xeon)."]}}